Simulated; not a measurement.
{"formula": "Cs2NpO4", "space_group": "I4/mmm", "property": "relaxed structure and formation energy", "method": {"name": "r²SCAN+U (U = 1 eV on Np)", "program": "dft", "known_error": "On 18 oxides and halides of Np and Pu in our tests, each left out of the fit of its elements' energies, it missed measured formation enthalpies by 0.04 eV per atom on average, but, partly against estimated enthalpies, it put some halides 0.05 to 0.27 too low."}, "notes": ["A learned potential took the relaxation's first steps, and DFT finished it. No distortion of lower symmetry was looked for, except any that an order of spins or orbitals brings, so the crystal may be unstable against one.", "The values with spin–orbit coupling rest on a further run, with no atom moved and the spins started along c. All the others leave it out.", "The hull is built from a list of measured and predicted phases of these elements, in the same method. Most of those were relaxed by a learned potential and then loosely by DFT, which in a few left the potential's cell as it was.", "The energies of the metals with a U, and of O₂, F₂ and Cl₂, each have a shift that is fitted to measured formation enthalpies.", "A label such as O1 counts that element's sites, in the structure's order.", "The formation energy is relative to bcc Cs, Np's fitted energy and O₂'s fitted energy.", "Our list of phases has no other structure of this formula, so none was compared.", "The relaxed crystal is itself among the listed phases, one from the Materials Project.", "The moments on neptunium are the spins alone, without the orbital moment, which opposes the spin and is usually as large or larger. The real moments on neptunium, and their order, may be quite different, or they may vanish.", "Neptunium has no stable isotope, so this crystal is radioactive.", "Its gap is called direct or indirect in the zone of the magnetic cell, which is twice as large as the crystal's primitive cell and folds its bands.", "The formation energy isn't corrected for spin–orbit coupling.", "In our tests on NpO₂ and PuO₂, the gap in r²SCAN+U was 0.9 to 1.4 eV too narrow (against the measured gaps in McCleskey et al., J. Appl. Phys. 113, 013515, 2013).", "With spin–orbit coupling a gap in r²SCAN+U is usually too narrow, so it needn't be nearer the real one than the gap without.", "r²SCAN+U can choose the wrong magnetic order, or give one to a crystal that really has none."], "caution": "Some of these results are doubtful; see the notes after them.", "structure": {"cell": {"a": 4.383, "c": 14.913}, "sites": [["Cs", "4e", 0, 0, 0.3457], ["Np", "2a", 0, 0, 0], ["O", "4c", 0, 0.5, 0], ["O", "4e", 0, 0, 0.1271]], "relaxed_in": "r²SCAN+U (U = 1 eV on Np)", "before_relaxation": {"source": "a calculated one from the Materials Project", "space_group": "I4/mmm", "cell": {"a": 4.366, "c": 14.911}, "sites": [["Cs", "4e", 0, 0, 0.3442], ["Np", "2a", 0, 0, 0], ["O", "4c", 0, 0.5, 0], ["O", "4e", 0, 0, 0.1279]]}}, "values": {"formation_energy_eV_per_atom": -2.649, "energy_above_hull_meV_per_atom": 0, "band_gap_eV": 2.08, "gap_is_direct": true, "least_direct_gap_eV": 2.08, "density_g_per_cm3": 6.57, "volume_Å3_per_atom": 20.46, "magnetic_order": "antiferromagnetic", "kind_of_order_is_decided_in_this_method": true, "net_moment_μB_per_formula_unit": 0.0, "band_gap_with_spin_orbit_eV": 1.37, "dimensions_of_bonding": 3, "is_polar": false, "nearest_neighbours_Å": {"Np–O": 1.9, "Cs–O": 3.13}, "neighbours": {"Cs": "9 O (4 at 3.13, 4 at 3.18 and 1 at 3.26 Å)", "Np": "6 O (2 at 1.90 and 4 at 2.19 Å, the nearest two 180° apart) [NpO₆ octahedron, uneven bonds]", "O1": "2 Np at 2.19 Å (180° apart) and 4 Cs at 3.18 Å", "O2": "1 Np at 1.90 Å and 5 Cs (4 at 3.13 and 1 at 3.26 Å)"}, "shortest_distances_of_other_pairs_Å": {"Cs–Np": 3.86}, "lowest_mixture_of_other_formulas": [{"formula": "Cs2Np2O7", "space_group": "C2/m", "share_of_atoms": 0.524, "formation_energy_eV_per_atom": -2.774, "structure_is_by_analogy": true}, {"formula": "Cs4NpO5", "space_group": "I4/m", "share_of_atoms": 0.476, "formation_energy_eV_per_atom": -2.3, "structure_is_by_analogy": true}], "energy_above_that_mixture_meV_per_atom": -101}, "measured": ["Measured: formation enthalpy -1788.1 kJ/mol (298.15 K)."], "notes_on_the_results": {"notes": ["Through its 6 O, Np shares corners with 4 Np (Np–O–Np 180°). That count leaves out Cs.", "Occupations of the f shells' natural orbitals, out of 1 for each spin, with U = 1 eV on Np: Np, majority 1.00, 0.52, 0.28 × 2, 0.15 × 2, 0.10 and minority 0.44, 0.21 × 2, 0.13 × 2, 0.10, 0.00. These 5f orbitals are found without spin–orbit coupling, which would mix them, so the real states are combinations of them.", "The electrons with a U may settle in several states, and this is the lowest that a search found in this cell."]}, "run_times": {"relaxation_and_ground_state": ["r²SCAN+U single point, 13 runs: from 9 s (14 atoms, 32 k-points, spin-polarised, light settings) to 3.2 min (14 atoms, 144 k-points, spin-polarised) on 4 vCPUs, summing to 6.7 min.", "r²SCAN+U search for the lowest filling of the orbitals, 2 runs (spin-polarised, light settings): 24 s (14 atoms, 15 k-points) and 47 s (7 atoms, 25 k-points) on 4 vCPUs.", "r²SCAN+U relaxation (7 atoms, 64 k-points, spin-polarised, 7 steps): 46 s on 4 vCPUs (Intel Xeon 6975P-C).", "r²SCAN+U single point with band energies, 3 runs (14 atoms, spin-polarised): from 17 s (24 k-points, bands at 10 k-points) to 80 s (144 k-points, bands at 63 k-points) on 4 vCPUs, summing to 2.3 min.", "r²SCAN+U+SOC single point with band energies, 2 runs (14 atoms, 24 k-points): 97 s (bands at 10 k-points) and 3.3 min (with a search for the band edges over many further k-points) on 16 vCPUs.", "Together these used 2.0 vCPU-hours."]}}